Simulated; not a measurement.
{"formula": "HfTi3O8", "space_group": "P-1", "property": "point defect", "of": {"defect": "Al on Hf's site"}, "method": {"name": "DD-RSH-CAM supercell at one k-point, with the atoms held where r²SCAN left them after a search in PBEsol, and corrected for its size", "program": "VASP 6.6.1, with our DFT code for the band gap and the permittivities, and pydefect 0.10.1 for the correction", "known_error": "Four deep acceptors' levels were 0.4 to 1.2 eV deeper than measured."}, "notes": ["Charges from +1 to −1 were calculated, in a supercell of 96 atoms whose images lie 10.3 Å apart. There, at one mean-value k-point, away from Γ, VASP relaxed eight defect structures with PBEsol, and then, with r²SCAN, the best at each charge that the defect held. A relaxation stops, often at its first step in the second functional, once it is predicted to gain under 4 meV more in the first or 8 meV in the second, and that gain is counted. One that runs out of steps may have up to 50 meV left. The size correction (after Kumagai and Oba) uses a static permittivity of 20 to 37 by axis.", "VASP then ran DD-RSH-CAM on four of the defect's structures and on the perfect cell, with the atoms held. Those are the states that were stable in r²SCAN or might become so, and the hybrid hasn't tested any other charge. The valence-band top is the perfect cell's highest level, moved by r²SCAN's step from its k-point to the true top, and the gap of 4.9 eV is DD-RSH-CAM's by our DFT code. These values leave out spin–orbit coupling, which hardly changes the ground state's gap. DD-RSH-CAM's share of exact exchange falls from 100% at short range to 16% at long range, which is the inverse of the crystal's electronic permittivity, and is half way between at 0.3 Å. Where a band edge is made of d levels whose shell isn't full, DD-RSH-CAM's gap can be far too wide: by 1 to 3 eV in the monoxides from MnO to NiO (Liu et al., 2020, J. Phys.: Condens. Matter 32, 015502). In our tests it is 0.7 eV too wide in TiO₂, whose shell is empty, and in LiCoO₂, whose cobalt has no moment, it is 6.5 eV where HSE06 gives 4.2.", "This Al has no valence electron left to give once the defect's charge is −1, so at +1 the further holes are on the host's atoms, some of which may have formed a new bond. Only the nearest neighbours are listed, so longer bonds may be left out.", "The remaining notes are on the crystal's structure and ground state.", "The gap in r²SCAN is typically 20 to 30% too narrow, by our tests."], "caution": "Some of these results are doubtful; see the notes after them.", "values": {"host_band_gap_eV": 4.87, "stable_charges": [1, -1], "transition_levels": [{"charges": "+1/-1", "above_valence_band_eV": 1.91, "below_conduction_band_eV": 2.96}]}, "structure": {"cell": {"a": 4.891, "b": 5.16, "c": 9.853, "alpha": 91.16, "beta": 90.99, "gamma": 99.23}, "sites": [["Hf", "2i", 0.2148, 0.2923, 0.228], ["Ti", "2i", 0.2172, 0.2761, 0.7245], ["Ti", "2i", 0.2349, 0.7904, 0.5234], ["Ti", "2i", 0.2372, 0.7901, 0.0265], ["O", "2i", 0.0377, 0.0412, 0.3764], ["O", "2i", 0.0461, 0.0427, 0.8702], ["O", "2i", 0.0598, 0.5562, 0.3781], ["O", "2i", 0.0687, 0.5327, 0.881], ["O", "2i", 0.4231, 0.6312, 0.6524], ["O", "2i", 0.4411, 0.1368, 0.5934], ["O", "2i", 0.4409, 0.6567, 0.1605], ["O", "2i", 0.4441, 0.1448, 0.0863]], "relaxed_in": "r²SCAN", "starting_structure": "an ordered model of a disordered alloy, made by putting other elements into a structure from the Materials Project or the Crystallography Open Database and relaxing it with the learned potential PET-OMat"}, "ground_state": {"method": "r²SCAN", "program": "our DFT code", "energy_above_hull_meV_per_atom": 50, "magnetic_order": "none"}, "notes_on_the_results": {"notes": ["As the Fermi level rises through the gap, the defect's charge goes from +1 to −1. (+1/−1) lies 1.91 eV above the valence-band top and 2.96 eV below the conduction-band bottom. It takes more than one electron at once (negative U), and there the charge 0 lies 0.35 eV higher.", "Counting from the valence-band top, the study from r²SCAN's energies, in HSE06's gap of 4.1 eV, has (+1/−1) at 1.20 eV. That puts (+1/−1) 2.86 eV below HSE06's conduction-band bottom.", "At a charge of −1, it has 6 O at 1.88 to 2.06 Å, where Hf had 7 O at 2.02 to 2.21 Å. At a charge of +1, it has 6 O at 1.85 to 1.95 Å, where Hf had 7 O at 2.02 to 2.21 Å, and lies 0.4 Å off the site, and one O atom has moved 1.0 Å off its site.", "At a charge of +1, DD-RSH-CAM leaves a force of 1.1 eV/Å, net of any in the perfect cell, on an atom, so that state might gain up to some tenths of an eV by relaxing."]}, "run_times": {"this_property": ["Our DFT code, r²SCAN DFPT permittivity and Born charges with their ground state (24 atoms, 64 k-points, 64-point k-mesh for the density and further k-points of its own for the field's response): 26 s on 16 vCPUs (AMD EPYC).", "Our DFT code, RPA@r²SCAN dielectric matrix at one q-point with its ground state (24 atoms, 4 k-points, 1,023 empty bands, 150 eV screening cutoff): 27 s on 16 vCPUs (AMD EPYC).", "Our DFT code, DD-RSH-CAM single point (24 atoms, 50 k-points): 3.0 min on 16 vCPUs (AMD EPYC).", "Our DFT code, DD-RSH-CAM's screened stand-in single point with band energies (24 atoms, 50 k-points, bands at 5 k-points): 4.3 min on 16 vCPUs (AMD EPYC).", "Our DFT code, r²SCAN single point (24 atoms, 40 k-points): 13 s on 4 vCPUs (AMD EPYC).", "Our DFT code, HSE06 single point with band energies (24 atoms, 50 k-points, bands at 5 k-points): 3.5 min on 16 vCPUs (AMD EPYC).", "Our DFT code, r²SCAN single point with band energies (24 atoms, 96 k-points, bands at 4 k-points): 9 s on 16 vCPUs (AMD EPYC).", "Our DFT code, r²SCAN DFPT Γ-point phonons, permittivity and Born charges with their ground state (24 atoms, 64 k-points, 64-point k-mesh for the density and further k-points of its own for the field's response): 1.7 min on 16 vCPUs (AMD EPYC).", "pydefect, finite-size charge corrections, 19 runs: 2 to 4 s each on 4 vCPUs, summing to 49 s.", "Its runs, timed or not, include those on the perfect crystal, and the semilocal search for the defect's structures."]}}